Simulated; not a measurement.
{"formula": "Pd4ZnAl3", "space_group": "R-3m", "property": "orbital make-up of the electronic states", "method": {"name": "r²SCAN, with Löwdin's projections of the states", "program": "our DFT code", "known_error": "In our tests on 61 crystals, our DFT code and VASP agreed within 0.05 eV on a centre and 1 point on a share nine times in ten, but another choice of orbitals often changes a share by 10 to 60% of itself, and typically moves a centre by 0.1 eV, or by 0.3 for an early metal's d and 0.7 for a metal's p."}, "notes": ["Our DFT code projects the states on free atoms' orbitals, made orthogonal by Löwdin's method, and our own script averages over energy, so counts and shares are approximate.", "A shell's centre is the mean energy of the middle 80% of its filled states, over all its element's atoms, and its marks are the means around their 10% and 90% points. Its count includes its share of the bonds, so a formally empty shell has one too.", "In our tests against measurement (in arXiv:1505.05245 and arXiv:2007.11150), r²SCAN put the d states of Zn and Cd 1.6 to 3.2 eV too high.", "Energies are from the Fermi level, and states are counted down to −12 eV, or −17 for Zn 3d and Al 3p. A shell may have gaps between its marks, so its centre is a mean and needn't be a level. Weight in a distant band can pull a mark far out, and the centre too.", "Densities of states are of both spins, and are converged to about 5%, except beside narrow peaks and in dips. Those at the Fermi level are averaged over about 0.1 eV, so beside a steep edge they take in its tail.", "The rest of the states lies in shells that aren't named, such as most elements' outer s, or in no orbital, as between the atoms. Most metals' empty p shells aren't projected on, so their neighbours' counts and shares take in part of that weight."], "structure": {"cell": {"a": 4.308, "c": 21.115}, "sites": [["Pd", "6c", 0, 0, 0.1266], ["Pd", "6c", 0, 0, 0.3766], ["Zn", "3a", 0, 0, 0], ["Al", "3b", 0, 0, 0.5], ["Al", "6c", 0, 0, 0.251]], "relaxed_in": "r²SCAN", "starting_structure": "a calculated one from the Alexandria database"}, "values": {"filled_shells": {"Pd 4d": {"electrons_per_atom": 9.4, "centre_eV": -3.93, "lower_mark_eV": -5.9, "upper_mark_eV": -2.3}, "Zn 3d": {"electrons_per_atom": 10.0, "centre_eV": -7.72, "lower_mark_eV": -8.0, "upper_mark_eV": -6.7}, "Al 3p": {"electrons_per_atom": 2.3, "centre_eV": -4.19, "lower_mark_eV": -7.8, "upper_mark_eV": -0.6}}, "states_at_the_fermi_level_per_eV_per_atom": 0.33, "mean_states_per_eV_per_atom_in_ranges_from_the_fermi_level": {"−1.5 to 0 eV": 0.34, "−0.3 to 0 eV": 0.33, "0 to 0.3 eV": 0.3, "0 to 1.5 eV": 0.25}, "shares_at_the_fermi_level_percent": {"Al 3p": 41, "Pd 4d": 34, "the rest": 25}, "states_at_the_fermi_level_per_eV_per_atom_of_its_element": {"Pd 4d": 0.22, "Zn 3d": 0.009, "Al 3p": 0.36}}, "ground_state": {"method": "r²SCAN", "program": "our DFT code", "energy_above_hull_meV_per_atom": 21, "magnetic_order": "none"}, "notes_on_the_results": {"notes": ["Within 1.5 eV of the Fermi level the density of states, per eV and atom and averaged over about 0.1 eV, is highest (0.60) at −0.85 eV. It stays above half of that from −1.03 to −0.08 eV. Within 1.5 eV of the Fermi level it is lowest (0.14) at the lower end of that range."]}, "run_times": {"this_property": ["Our DFT code, r²SCAN single point with density of states (8 atoms, 10×10×10 k-mesh, 18×18×18 k-mesh for the density of states): 20 s on 16 vCPUs (AMD EPYC)."]}}